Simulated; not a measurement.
{"material": "amorphous Ge₁₃As₈Te₇₂Se₇", "family": "infrared chalcogenide glasses", "design": {"base": "Te", "second": "Ge", "second_percent": 13, "third": "Se", "third_percent": 7, "fourth": "As", "fourth_percent": 8}, "nominal_atomic_percent": {"As": 8.0, "Ge": 13.0, "Se": 7.0, "Te": 72.0}, "method": "A learned potential (a NEP) cooled 6 melts of about 100 atoms (starting temperature 1200 K) at 0.7 K/ps, under 0.3 GPa, and another, PET-MAD, annealed them. r²SCAN+rVV10 then relaxed each glass's atoms and volume at 0 K. The melts were cooled under a load, which was chosen to bring six trial glasses near their measured densities. So fast a quench leaves more disorder than a real glass has, and the composition may really crystallise or unmix. VASP then calculated the cells in r²SCAN+rVV10 at one k-point, without spin. A cell counts as relaxed if no force is over 0.15 eV/Å. A learned potential proposes how the ions follow a strain or a field, and directions in which it slides are pinned. That can leave one cell's modulus a fifth too high. The moduli are Voigt's averages, an upper bound. Neighbours are counted within 0.4 Å of the sum of their covalent radii but not across four-membered rings, and their means are over the atoms. The mean bond length averages each kind of bond's median. The formation energy is from the elements' crystals and molecules, whose runs had their own cutoff and k-meshes, with no correction. The electrons' responses are plain r²SCAN's. The spectrum is of independent electrons on a finer mesh, with the empty bands raised by HSE06's shift. Tauc's line is fitted where α is 100,000 to 400,000 per cm. The index is at 1550 nm, from that spectrum alone. The index leaves out the defects' absorption, below the Tauc gap or under 0.25 eV in r²SCAN. A nearly gapless cell's index can be a fifth from the others'.", "check_against_measurements": {"summary": "Against measurements on chalcogenide films and glasses, this method's mean error, and its root-mean-square error in a change, were: density 3% low and 4% (32 cases, and 1 with no value); Young's modulus 14% low and 20% (32 cases); index 7% high and 11% (18 cases); dielectric constant κ 4% high and 24% (8 cases, and 2 with no value); Tauc gap 22% low and 29% (27 cases). Over amorphous materials of all sorts, they were 1% high and 2% for 50 bond lengths, and 1% high and 13% for 53 coordination numbers. Between like materials the Tauc gap did no better than predicting no change. There were too few cases to judge dielectric constant κ. No formation energy or thermal conductivity was compared.", "properties": {"density": {"bar": "met", "least_change_taken_as_resolved": "10%"}, "Young's modulus": {"bar": "missed, with an error in a change of 20%, against a bar of 13% and 44% for predicting no change", "least_change_taken_as_resolved": "22%"}, "refractive index": {"bar": "missed, with an error in a change of 11%, against a bar of 3.5% and 22% for predicting no change", "least_change_taken_as_resolved": "13%"}, "mean bond length": {"bar": "missed, with an error in a change of 2.7% among films, against a bar of 2% and 22% for predicting no change", "least_change_taken_as_resolved": "4%"}, "mean coordination number": {"bar": "missed, with an error in a change of 13% (15% among films), against a bar of 10% and 69% for predicting no change", "least_change_taken_as_resolved": "17%"}}, "failed": {"Tauc gap, between like materials": "an error in a change of 29%, against a bar of 9% and 24% for predicting no change"}}, "remarks": ["Tauc's line is fitted to the cells' mean r²SCAN spectrum of independent electrons, raised by that much, where α is 100,000 to 400,000 cm⁻¹."], "density_g_per_cm3": {"mean": 5.38, "standard_error": 0.028, "cells": 6}, "youngs_modulus_gpa": {"mean": 18.204, "standard_error": 0.554, "cells": 6}, "refractive_index": {"mean": 4.353, "standard_error": 0.106, "cells": 4}, "tauc_gap_ev": {"mean": 0.584, "standard_error": 0.054, "cells": 4}, "mean_coordination": {"mean": 2.43, "standard_error": 0.018, "cells": 6}, "mean_bond_length_angstrom": {"mean": 2.682, "standard_error": 0.006, "cells": 6}, "formation_energy_ev_per_atom": {"mean": 0.071, "standard_error": 0.004, "cells": 6}, "reuss_lower_bound_on_youngs_modulus_gpa": 16.534, "neighbours": {"As": {"As": {"number": 0.292, "median_distance_angstrom": 2.529}, "Ge": {"number": 0.25, "median_distance_angstrom": 2.483}, "Se": {"number": 0.25, "median_distance_angstrom": 2.427}, "Te": {"number": 2.229, "median_distance_angstrom": 2.662}}, "Ge": {"As": {"number": 0.154, "median_distance_angstrom": 2.483}, "Ge": {"number": 0.103, "median_distance_angstrom": 2.468}, "Se": {"number": 0.833, "median_distance_angstrom": 2.397}, "Te": {"number": 2.782, "median_distance_angstrom": 2.628}}, "Se": {"As": {"number": 0.286, "median_distance_angstrom": 2.427}, "Ge": {"number": 1.548, "median_distance_angstrom": 2.397}, "Te": {"number": 0.167, "median_distance_angstrom": 2.552}}, "Te": {"As": {"number": 0.248, "median_distance_angstrom": 2.662}, "Ge": {"number": 0.502, "median_distance_angstrom": 2.628}, "Te": {"number": 1.38, "median_distance_angstrom": 2.819}}}, "spectrum": {"note": "Near and below the gap it includes the defect states that so fast a quench leaves.", "photon_energy_ev": [0.1, 0.6, 1.1, 1.6, 2.1, 2.6, 3.1, 3.6], "epsilon_2": [0.0, 6.664, 7.523, 12.958, 15.706, 16.088, 14.691, 11.876]}, "notes_on_the_results": {"remarks": ["Cell 1 gave no response to a field. The electrons didn't reach self-consistency.", "Cell 2 gave no response to a field. Its gap in r²SCAN is under 0.25 eV, which is too narrow for a finite field.", "Cell 3 gave no response to a field. Its gap in r²SCAN is under 0.25 eV, which is too narrow for a finite field.", "Cell 4 gave no response to a field. Its gap in r²SCAN is under 0.25 eV, which is too narrow for a finite field.", "HSE06's highest filled and lowest empty levels at Γ, which may be a defect's, lie 0.93, 0.24, 0.37, 0.37 eV apart in the cells. It puts the six levels on each side of the gap 0.30 eV further apart, on average, than r²SCAN does.", "The cells' own indices are 4.224, 4.546, 4.510, 4.164, and those cells' mean density is 5.398 g/cm³.", "These cells' mean spectrum absorbs at the index's wavelength (α is about 50,000 cm⁻¹), so that figure is the real part."]}, "run_times": ["melt and quench on a learned NEP in LAMMPS, and an anneal on PET-MAD-S 1.6, 6 runs (100 atoms): 701 to 1,382 s each on 4 vCPUs (AMD EPYC, Intel Xeon).", "r²SCAN+rVV10 relaxation in VASP, 6 runs (100 atoms): 1,334 to 3,497 s each on 16 vCPUs (AMD EPYC).", "a step, with no result, 4 runs: 81 to 17,141 s each on 16 vCPUs (AMD EPYC, Intel Xeon).", "r²SCAN+rVV10 elastic constants in VASP, 6 runs (100 atoms): 1,772 to 2,369 s each on 16 vCPUs (AMD EPYC).", "HSE06 levels in VASP, 4 runs (100 atoms): 154 to 262 s each on 16 vCPUs (AMD EPYC, Intel Xeon).", "r²SCAN optical spectrum in VASP, 4 runs (100 atoms): 408 to 1,142 s each on 16 vCPUs (AMD EPYC, Intel Xeon)."]}